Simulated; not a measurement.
{"formula": "Y2ScMg", "space_group": "P4/mmm", "property": "electric field gradients and quadrupole couplings", "method": {"name": "r²SCAN", "program": "dft", "known_error": "In our tests on 74 crystals, none a known magnet or with a U, 83 quadrupole couplings lay typically 10% from the measured ones, but small ones can be far off, and in four salts with nearly degenerate d orbitals Fe's Mössbauer splittings were mostly 1.6 to 3 times too large."}, "notes": ["The gradients are for atoms at rest. Vzz is the tensor's principal value of largest size. A coupling is the size of eQVzz/h, for the isotope's tabulated quadrupole moment Q (Stone, IAEA, INDC(NDS)-0833, 2021).", "The gradients are those of the magnetic state, whose order, uneven filling of the orbitals or slight distortion can give a site a gradient or an asymmetry that the structure's symmetry forbids. Where it makes a site's atoms differ, the largest is given. An NQR line leaves out the hyperfine field of that order, which would split it.", "The remaining notes are on the crystal's structure and ground state.", "r²SCAN can give a metal moments that are too large, or that the real one lacks, and can choose the wrong order."], "caution": "Some of these results are doubtful; see the notes after them.", "structure": {"cell": {"a": 3.657, "c": 8.558}, "sites": [["Y", "2g", 0, 0, 0.2554], ["Sc", "1c", 0.5, 0.5, 0], ["Mg", "1d", 0.5, 0.5, 0.5]], "relaxed_in": "r²SCAN", "starting_structure": "a calculated one from the Alexandria database"}, "values": {"sites": {"Y": {"Vzz_1e21_V_per_m2": -1.1, "asymmetry": 0.0}, "Sc": {"Vzz_1e21_V_per_m2": 1.02, "asymmetry": 0.0, "Vzz_axis": "along c", "isotope": "45Sc", "quadrupole_coupling_size_MHz": 5.41, "highest_NQR_line_MHz": 1.16}, "Mg": {"Vzz_1e21_V_per_m2": -0.43, "asymmetry": 0.0, "isotope": "25Mg", "quadrupole_coupling_size_MHz": 2.07, "highest_NQR_line_MHz": 0.622}}}, "ground_state": {"method": "r²SCAN", "program": "dft", "energy_above_hull_meV_per_atom": 44, "magnetic_order": "ferromagnetic"}, "notes_on_the_results": {"notes": ["At Y and Mg, a coarser mesh of k-points may change the gradient by up to a quarter, or by 0.04 × 10²¹ V/m² where it is small."]}, "run_times": {"this_property": ["r²SCAN single point with electric field gradients, 2 runs (4 atoms, spin-polarised): 25 s (3,388 k-points) and 64 s (8,712 k-points) on 16 vCPUs (AMD EPYC)."]}}